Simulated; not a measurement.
{"formula": "CuSeO4", "space_group": "Pnma", "property": "effective masses", "method": {"name": "r²SCAN without spin–orbit coupling or phonons, as the bare bands' conductivity masses, averaged over each edge's carriers at 300 K", "program": "The DFT code and BoltzTraP2 26.3.1", "known_error": "We have no test on magnets or on bands as narrow as its electrons' and holes', whose masses depend strongly on the functional, and whose real carriers often hop as small polarons."}, "notes": ["A carrier's mass is the harmonic mean over directions.", "The distance to the next band is the least at one k-point, among the states within 0.1 eV of the edge.", "The moments are held in their order, which a real crystal may have lost at 300 K. Another order, even of nearly the same energy, can halve or double a heavy mass.", "Coordinates of k are in the reciprocal axes of the conventional cell.", "The remaining notes are on the crystal's structure and ground state.", "r²SCAN can choose the wrong magnetic order, or give one to a crystal that really has none."], "caution": "Some of these results are doubtful; see the notes after them.", "values": {"electron_mass_mₑ": 12, "electron_masses_by_direction_mₑ": {"along b": 9.4, "along c": 11, "along a": 21}, "electron_density_of_states_mass_mₑ": 18, "effective_density_of_conduction_states_at_300_K_per_cm3": 1.9e+21, "conduction_bottom_at": "near k = (0.2, 0.45, 0.01)", "distance_to_the_next_conduction_band_of_its_spin_eV": 0.0, "hole_mass_mₑ": 6.6, "hole_masses_by_direction_mₑ": {"along b": 4.2, "along c": 6.3, "along a": 16}, "hole_density_of_states_mass_mₑ": 8.7, "effective_density_of_valence_states_at_300_K_per_cm3": 6.4e+20, "valence_top_at": "Γ", "distance_to_the_next_valence_band_of_its_spin_eV": 0.0}, "structure": {"cell": {"a": 8.811, "b": 6.752, "c": 5.002}, "sites": [["Cu", "4a", 0, 0, 0], ["Se", "4c", 0.1848, 0.25, 0.4473], ["O", "4c", 0.1267, 0.25, 0.7553], ["O", "4c", 0.3773, 0.25, 0.4209], ["O", "8d", 0.1323, 0.0444, 0.2959]], "relaxed_in": "r²SCAN", "starting_structure": "a calculated one from the Materials Project"}, "ground_state": {"method": "r²SCAN", "program": "dft", "energy_above_hull_meV_per_atom": 0, "magnetic_order": "antiferromagnetic"}, "notes_on_the_results": {"notes": ["HSE06 puts the conduction bottom near k = (0.25, 0.33, 0.25), so the electrons' masses may differ from these.", "HSE06 puts the valence top at zone-boundary point k = (0.5, 0, 0.5), so the holes' masses may differ from these.", "The gap of these bands, 1.22 eV, is well under HSE06's, 3.97, but HSE06 can overstate the gaps of such compounds, so either may be the nearer.", "The remaining notes are on the crystal's structure and ground state.", "Without a U, the gap in r²SCAN of a compound with moments on an open d shell can be several times too narrow."]}, "run_times": {"this_property": ["r²SCAN single point with band energies, 6 runs (24 atoms, 120 k-points, spin-polarised): from 19 s (bands at 1 k-point) to 65 s (bands at 320 k-points) on 16 vCPUs (AMD EPYC), summing to 4.6 min.", "BoltzTraP2, band interpolation and Boltzmann transport (24 atoms, 8 bands, 555 irreducible k-points): 7 s on 4 vCPUs (AMD EPYC).", "Together these used 74 vCPU-minutes."]}}